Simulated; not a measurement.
{"formula": "Li2IrSi3", "space_group": "P6_3/mmc", "property": "orbital make-up of the electronic states", "method": {"name": "r²SCAN, with Löwdin's projections of the states", "program": "our DFT code", "known_error": "In our tests on 61 crystals, our DFT code and VASP agreed within 0.05 eV on a centre and 1 point on a share nine times in ten, but another choice of orbitals often changes a share by 10 to 60% of itself, and typically moves a centre by 0.1 eV, or by 0.3 for an early metal's d and 0.7 for a metal's p."}, "notes": ["Our DFT code projects the states on free atoms' orbitals, made orthogonal by Löwdin's method, and our own script averages over energy, so counts and shares are approximate.", "A shell's centre is the mean energy of the middle 80% of its filled states, over all its element's atoms, and its marks are the means around their 10% and 90% points. Its count includes its share of the bonds, so a formally empty shell has one too.", "Energies are from the Fermi level, and states are counted down to −12 eV, or −17 for Si 3p. A shell may have gaps between its marks, so its centre is a mean and needn't be a level. Weight in a distant band can pull a mark far out, and the centre too.", "Densities of states are of both spins, and are converged to about 5%, except beside narrow peaks and in dips. Those at the Fermi level are averaged over about 0.1 eV, so beside a steep edge they take in its tail.", "The rest of the states lies in shells that aren't named, such as most elements' outer s, or in no orbital, as between the atoms. Most metals' empty p shells aren't projected on, so their neighbours' counts and shares take in part of that weight.", "These states are calculated without spin–orbit coupling, which would split Ir 5d."], "values": {"filled_shells": {"Ir 5d": {"electrons_per_atom": 8.2, "centre_eV": -3.22, "lower_mark_eV": -5.9, "upper_mark_eV": -1.3}, "Si 3p": {"electrons_per_atom": 3.0, "centre_eV": -4.07, "lower_mark_eV": -9.2, "upper_mark_eV": -0.7}}, "states_at_the_fermi_level_per_eV_per_atom": 0.24, "mean_states_per_eV_per_atom_in_ranges_from_the_fermi_level": {"−1.5 to 0 eV": 0.36, "−0.3 to 0 eV": 0.28, "0 to 0.3 eV": 0.23, "0 to 1.5 eV": 0.11}, "shares_at_the_fermi_level_percent": {"Si 3p": 60, "Ir 5d": 22, "the rest": 18}, "states_at_the_fermi_level_per_eV_per_atom_of_its_element": {"Ir 5d": 0.32, "Si 3p": 0.29}}, "structure": {"cell": {"a": 4.983, "c": 7.87}, "sites": [["Li", "4f", "1/3", "2/3", 0.0582], ["Ir", "2a", 0, 0, 0], ["Si", "6h", 0.829, 0.658, 0.25]], "relaxed_in": "r²SCAN", "starting_structure": "a calculated one from the Open Quantum Materials Database"}, "ground_state": {"method": "r²SCAN", "program": "our DFT code", "energy_above_hull_meV_per_atom": 0, "magnetic_order": "none"}, "notes_on_the_results": {"notes": ["Within 1.5 eV of the Fermi level the density of states, per eV and atom and averaged over about 0.1 eV, is highest (0.66) at −0.80 eV. It stays above half of that from −1.03 to −0.33 eV. Unaveraged, it is under 0.002, as in a gap or a very light band, from about +1.02 to +1.37 eV."]}, "run_times": {"this_property": ["Our DFT code, r²SCAN single point with density of states (12 atoms, 320 k-points, 2,025-point k-mesh for the density of states): 7 s on 16 vCPUs (AMD EPYC)."]}}